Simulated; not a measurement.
{"formula": "BaSrMgAsP", "space_group": "Cmc2_1", "property": "band gap", "method": {"name": "HSE06, without phonons or spin–orbit coupling, but for the values that name the coupling", "program": "dft", "known_error": "In our tests on 150 semiconductors to which it gave 1 to 4 eV, HSE06 missed the measured gap by 0.3 eV on average, and was up to about 1 eV too narrow in ionic ones."}, "notes": ["In our tests on 16 gaps under 4 eV, HSE06 with the coupling was 0.2 eV narrower than measured on average, and it can be 1 eV narrower in an ionic crystal.", "Coordinates of k are in the reciprocal axes of the conventional cell."], "values": {"band_gap_eV": 1.56, "gap_type": "indirect", "valence_top_at": "Γ", "conduction_bottom_at": "zone-boundary point k = (0, 1, 0)", "least_direct_gap_eV": 1.74, "least_direct_gap_at": "zone-boundary point k = (0, 1, 0)", "band_gap_with_spin_orbit_eV": 1.51}, "structure": {"cell": {"a": 4.463, "b": 17.176, "c": 7.645}, "sites": [["Ba", "4a", 0, 0.2064, 0], ["Sr", "4a", 0, 0.0351, 0.3307], ["Mg", "4a", 0, 0.4073, 0.1768], ["As", "4a", 0, 0.442, 0.5344], ["P", "4a", 0, 0.1624, 0.5974]], "relaxed_in": "r²SCAN+rVV10", "starting_structure": "a calculated one from the Open Quantum Materials Database"}, "ground_state": {"method": "r²SCAN+rVV10", "program": "dft", "energy_above_hull_meV_per_atom": 0, "band_gap_eV": 1.25, "magnetic_order": "none"}, "notes_on_the_results": {"notes": ["The gap with spin–orbit coupling is HSE06's, less the 0.05 eV that the coupling takes from the gap in r²SCAN on this structure."]}, "run_times": {"this_property": ["HSE06 single point with band energies (10 atoms, 48 k-points, bands at 1 k-point): 34 s on 16 vCPUs (AMD EPYC).", "r²SCAN single point, 2 runs (10 atoms): 9 s (45 k-points) and 21 s (160 k-points) on 4 vCPUs (AMD EPYC).", "r²SCAN single point with band energies, 2 runs (10 atoms, 45 k-points): 13 s (bands at 8 k-points) and 21 s (bands at 62 k-points) on 4 vCPUs (AMD EPYC).", "r²SCAN+SOC single point with band energies (10 atoms, 45 k-points, with a search for the band edges over many further k-points): 44 s on 16 vCPUs (AMD EPYC).", "Together these used 25 vCPU-minutes.", "Of these, the runs added for a study of the band edges with spin–orbit coupling (methods run: r²SCAN, r²SCAN+SOC) used 16 vCPU-minutes.", "A calculation may also rest on runs that weren't added for it."]}}